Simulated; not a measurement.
{"formula": "NpGe2F8", "space_group": "C2/m", "property": "refractive index and optical absorption", "method": {"name": "r²SCAN+rVV10 by independent particles, moved to HSE06's gap, without excitons, local fields, phonons or spin–orbit coupling", "program": "dft", "known_error": "We have no test on magnets, and in our tests on 54 other crystals with direct gaps over 1.2 eV, it missed the refractive index measured below the gap by 3% on average."}, "notes": ["Spin–orbit coupling, which is left out, splits a partly filled f shell, and may change the gap and this spectrum markedly.", "The onsets share the error of HSE06's gap. We have no test on such magnets, and in our tests on four magnetic dioxides of actinides HSE06 missed the measured gap by 0.3 eV on average.", "Coordinates of k are in the reciprocal axes of the conventional cell.", "The remaining notes are on the crystal's structure and ground state.", "A partly filled 5f shell has several states in r²SCAN, and a calculation can end in one that is up to 0.1 eV per atom above the lowest, with another gap and another ranking of the magnetic orders.", "The ground state's moments on neptunium are the spins alone, without the orbital moments that spin–orbit coupling brings. The real moments on neptunium, and their order, may be quite different, or they may vanish.", "r²SCAN puts the filled 5f levels of neptunium too high and the empty ones too low, so the real gap may be much wider than r²SCAN's, as it was by 1.5 to 2 eV in our tests of three dioxides.", "r²SCAN+rVV10 can choose the wrong magnetic order, or give one to a crystal that really has none."], "caution": "Some of these results are doubtful; see the notes after them.", "values": {"refractive_index_at_long_wavelengths": 1.72, "electronic_permittivity": 2.94, "refractive_index_at_589_nm": 1.75, "refractive_index_at_589_nm_by_polarisation": {"perpendicular to the ab plane": 1.73, "along a": 1.76, "along b": 1.76}, "birefringence_at_long_wavelengths": 0.029, "birefringence_at_589_nm": 0.03, "abbe_number": 28, "onset_of_direct_absorption_at_1_per_μm_eV": 3.46, "onset_above_band_gap_eV": 0.47, "onset_of_direct_absorption_at_10_per_μm_eV": 4.96, "direct_absorption_at_589_nm_per_μm": 0, "efficiency_of_an_ideal_solar_cell_0.5_μm_thick_by_direct_absorption_percent": 1.7}, "structure": {"cell": {"a": 13.361, "b": 5.021, "c": 4.767, "beta": 98.35}, "sites": [["Np", "2a", 0, 0, 0], ["Ge", "4i", 0.3348, 0, 0.4088], ["F", "4i", 0.1441, 0, 0.8739], ["F", "4i", 0.4207, 0, 0.1396], ["F", "8j", 0.083, 0.2472, 0.3686]], "relaxed_in": "r²SCAN+rVV10", "starting_structure": "a calculated one from the Alexandria database"}, "ground_state": {"method": "r²SCAN+rVV10", "program": "dft", "energy_above_hull_meV_per_atom": 87, "magnetic_order": "ferromagnetic", "kind_of_order_is_decided_in_this_method": false}, "notes_on_the_results": {"notes": ["Every transition is moved up by 1.51 eV, which makes the least direct gap 3.07 eV, as in HSE06. The band gap in HSE06 is 2.98 eV, and without phonons nothing is absorbed between the two.", "The transition across r²SCAN+rVV10's least direct gap, at a point near k = (0.33, 0.33, −0.38), is forbidden or nearly so: its Kane energy 2|p|²/m is under 0.01 eV. No transition at that point up to 3.0 eV higher has a mean Kane energy of 1 eV.", "Direct absorption that is under 1 per μm, but can still matter in a thick piece, begins at the least direct gap of 3.07 eV.", "Some polarisation reaches 1 per μm at 3.08 eV, but from 3.14 to 3.44 eV none does, and only at 4.03 eV do they all. The first polarisation lies along b and the last nearly perpendicular to the ab plane, 90° apart. In between, the strongest absorption falls back to 0.23 per μm, at 3.23 eV.", "Up to 10 eV, the mean ε₂, smoothed by 0.1 eV, has 5 peaks, of which the lowest in energy and the most prominent are 0.69 at 5.0 eV, 2.7 at 6.8 eV, 3.5 at 7.7 eV and 2.7 at 9.7 eV.", "Sunlight (AM1.5G) offers 2.0 mA/cm² above the band gap of 2.98 eV, of which a film 500 nm thick on a mirror, with no reflection at its front, absorbs 0.7 by direct transitions. With only the radiative loss of a perfect absorber with that gap, a film's efficiency would be 1.7%.", "In a magnet one shift for all transitions is crude, and those within an ion's own shell, which colour many such crystals, are missing. Local fields would lower the index and the absorption most for light polarised perpendicular to its chains. With Np, spin–orbit coupling could lower the edge by anything from almost nothing to about 1.2 eV, and no value from this spectrum is corrected for that. If p, d or f levels of Np form a band edge, spin–orbit coupling mixes them, which can brighten a weak or forbidden transition, though not one that parity forbids, and can shrink the spread between polarisations. r²SCAN+rVV10 misplaces the f levels of Np, so the transitions from or to them are unreliable.", "A weaker band lies below the main absorption, and the onset at 1 per μm may be either's.", "The remaining notes are on the crystal's structure and ground state.", "The crystal's relaxation moved far from the starting structure.", "The magnetic order is undecided, since the lowest states are too close to rank with confidence.", "The gap depends on the order: in r²SCAN+rVV10 and on the same k-points, another state, with opposed spins and no net moment, has a gap that is 0.07 eV wider."]}, "run_times": {"this_property": ["HSE06 single point with band energies, 2 runs (11 atoms, 48 k-points, bands at 6 k-points, spin-polarised): 2.3 to 5.7 min each on 16 vCPUs.", "PBEsol+U single point, 2 runs (11 atoms, 15 k-points, spin-polarised): 6 to 14 s each on 4 vCPUs (Intel Xeon).", "PBEsol+U search for the lowest filling of the orbitals (11 atoms, 15 k-points, spin-polarised, light settings): 76 s on 4 vCPUs (Intel Xeon).", "r²SCAN+rVV10 single point with independent-particle optics, 2 runs (11 atoms, 240 k-points, spin-polarised): 41 s (1 k-point for the optics, 29 empty bands) and 2.5 min (47 empty bands, k·p interpolation between the k-points) on 16 vCPUs.", "Together these used 3.1 vCPU-hours."]}}